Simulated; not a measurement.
{"formula": "BePH", "space_group": "C2/m", "property": "Bader charges", "method": {"name": "r²SCAN+rVV10, with Bader's analysis of the density", "program": "our DFT code", "known_error": "In our tests on over 100 crystals, our DFT code's and VASP's mean charges of an element differed by 0.01 e in the median, and by about 0.3 e at most, in perchlorates, where our DFT code's match a calculation with all the electrons."}, "notes": ["A Bader charge is not an oxidation state: in a salt it's usually smaller, and in an alloy it also counts how the atoms share the space.", "Our own script averages the atoms' charges, and gives any maximum of the density on a bond between two like atoms of a non-metal or metalloid to those atoms.", "The remaining notes are on the crystal's structure and ground state.", "The gap in r²SCAN+rVV10 is typically 20 to 30% too narrow, by our tests."], "structure": {"cell": {"a": 5.059, "b": 5.46, "c": 5.518, "beta": 90.7}, "sites": [["Be", "4g", 0, 0.2152, 0], ["P", "4i", 0.2934, 0, 0.7998], ["H", "4i", 0.227, 0, 0.5506]], "relaxed_in": "r²SCAN+rVV10", "starting_structure": "a calculated one from the Alexandria database"}, "values": {"mean_charges_e": {"Be": 1.62, "P": -1.12, "H": -0.5}, "mean_basin_volumes_Å3": {"Be": 2.2, "P": 26.6, "H": 9.3}}, "ground_state": {"method": "r²SCAN+rVV10", "program": "our DFT code", "energy_above_hull_meV_per_atom": 67, "magnetic_order": "none"}, "run_times": {"this_property": ["Our DFT code, r²SCAN+rVV10 single point with Bader charges (6 atoms, 500 k-points): 18 s on 4 vCPUs (Intel Xeon)."]}}